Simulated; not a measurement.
{"formula": "Pd12Sn3Sb", "space_group": "P4/mmm", "property": "optical response and colour of a metal", "method": {"name": "r²SCAN", "program": "dft", "known_error": "In our tests on 21 metals, its reflectance near 633 nm missed the measured one by 4 percentage points in the median, but by 19 to 28 in copper, TiN and AuAl₂, and in an earlier test by 38 in VN."}, "notes": ["The spectrum is that of independent particles, without local fields or spin–orbit coupling. The free electrons' damping isn't calculated, but taken as 0.1 eV. The transitions between bands are smeared by 0.1 eV, and their lifetimes, which would smooth peaks and dips, are left out.", "A reflectance is a flat surface's at normal incidence, and the colour is that of its mirror reflection in daylight. They and ε are means over polarisations. The film is free-standing and has that mean ε, and the sunlight is AM1.5G. The sphere is far smaller than the wavelength, and a value for a range is a mean over photon energy.", "The lowest plasmon is taken as the first energy at which ε₁ rises through zero with an ε₂ under 2, or under 5 if that zero is sharp. The strongest peak of energy loss can lie far higher. Over 8 eV ε₁ often grazes zero, so the plasmon can be many eV wide, and another zero could have counted. Its energy hasn't been tested against measurement."], "structure": {"cell": {"a": 4.008, "c": 15.999}, "sites": [["Pd", "1a", 0, 0, 0], ["Pd", "1b", 0, 0, 0.5], ["Pd", "2g", 0, 0, 0.2507], ["Pd", "4i", 0, 0.5, 0.125], ["Pd", "4i", 0, 0.5, 0.3749], ["Sn", "1c", 0.5, 0.5, 0], ["Sn", "2h", 0.5, 0.5, 0.2481], ["Sb", "1d", 0.5, 0.5, 0.5]], "relaxed_in": "r²SCAN", "starting_structure": "a calculated one from the Alexandria database"}, "values": {"unscreened_plasma_energy_of_free_electrons_eV": 2.62, "least_unscreened_plasma_energy_over_polarisations_eV": 2.17, "polarisation_of_plasmon_and_onset": "across c", "lowest_plasmon_eV": 21.23, "interband_onset_eV": null, "reflectance_percent": {"450 nm": 64, "550 nm": 67, "633 nm": 67, "650 nm": 66}, "permittivity_at_633_nm": {"ε1": -8.7, "ε2": 34}, "interband_ε2": {"0.5 eV": 33, "0.75 eV": 32, "1 eV": 44, "1.25 eV": 59, "1.5 eV": 50, "2 eV": 33, "3 eV": 11, "5 eV": 6.3}, "plasmonic_quality_−ε1/ε2_at_633_nm": 0.25, "colour_CIELAB": {"L*": 85, "a*": 0, "b*": 3, "C*": 3}, "sunlight_absorbed_by_an_opaque_piece_percent": 36, "daylight_through_a_10_nm_film_percent": 16, "width_of_hyperbolic_range_eV": 0.0, "absorption_of_a_small_sphere_in_water_um2_per_um3": {"400 to 700 nm": 13, "700 to 1350 nm": 2.6}, "mean_interband_ε2_from_800_to_2500_nm": 44}, "ground_state": {"method": "r²SCAN", "program": "dft", "energy_above_hull_meV_per_atom": 11, "magnetic_order": "none"}, "notes_on_the_results": {"notes": ["The free electrons' plasma energy is 2.62 eV (2.8 across c and 2.2 along c). The plasmon is given for light polarised across c, where the crystal conducts best. That polarisation's ε₁ first rises through zero at 0.42 eV, but with an ε₂ of 46 that is too damped to count as a plasmon. The lowest zero that is sharp, or has little loss, is the plasmon at 21.23 eV.", "Up to 8 eV, the mean ε₂ of the transitions between bands has a local peak of 60 at 1.3 eV. For light polarised across c, the ε₂ of the transitions between bands is already over 1 at 0.3 eV, the lowest energy that is looked at, so no onset is given. A clear window, in which it stays under 1 just above the plasmon, is looked for only where the plasmon lies under 5 eV.", "The absorption of a small sphere of it in water has no strong, clear peak between 0.5 and 5 eV, but rises to 68 μm² per μm³ by 5 eV. The sphere's plasmon needs ε₁ near −3.5 and a small ε₂.", "From 7.53 eV to 7.59 eV, ε₁ is negative for one polarisation and positive for another, and that is the widest of several such stretches. But to count as hyperbolic it has to be larger in size than ε₂ in both, and no such range is 0.05 eV wide. Within that stretch it comes nearest at 7.56 eV, where ε is 0.05 + 3.4i across c and −0.04 + 3.4i along c."]}, "run_times": {"this_property": ["r²SCAN single point with independent-particle optics (16 atoms, 256 k-points, 128-point k-mesh for the optics, 278 bands, k·p interpolation between the k-points): 8.8 min on 4 vCPUs (Intel Xeon)."]}}